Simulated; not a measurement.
{"material": "A free film of polar orthorhombic (Pca2₁) Hf0.5Zr0.5O2 with (111) faces, 2 layers of cations thick, at its crystal's own lattice, with 1 × (OH⁻ added on the polarisation's positive face and H⁺ added on its negative one) in the cell", "series": ["A free film of polar orthorhombic (Pca2₁) Hf0.5Zr0.5O2 with (111) faces, at its crystal's own lattice, with 1 × (OH⁻ added on the polarisation's positive face and H⁺ added on its negative one) in the cell. What changes is the thickness.", "A free film of polar orthorhombic (Pca2₁) Hf0.5Zr0.5O2 with (111) faces, 2 layers of cations thick, at its crystal's own lattice. What changes is what cancels the polarisation's bound charge.", "A free film of a compound in the phase polar orthorhombic (Pca2₁) with (111) faces, 2 layers of cations thick, at its crystal's own lattice, with 1 × (OH⁻ added on the polarisation's positive face and H⁺ added on its negative one) in the cell. What changes is the compound."], "method": "Plane-wave PAW DFT in VASP 6.6.1, with static nuclei and a 600 eV cutoff, on a neutral periodic film of Zr4Hf4O17H2 with 14 Å of vacuum and a dipole correction. It was cut from the crystal's r²SCAN+rVV10 structure (indexed on a cell of 5.248, 5.039 and 5.061 Å at 90.0°, 90.2° and 90.0°), with a face of 7.142 × 7.275 Å at 60.9°. Hf and Zr fill alternate planes, which cross the film. Energies are on a 1×2 k-mesh that is shifted off Γ. Levels are on a 2×2 one with Γ, which can miss a band's edge, and so are HSE06's energies, as differences from r²SCAN+rVV10's. One-shot HSE06 is HSE06's energy and levels on r²SCAN+rVV10's orbitals, without self-consistency. There is no vibrational energy, substrate or electrode. The learned potential PET-MAD, with an electrostatic term of ours, relaxed 792 arrangements of a face on 1 cut of the crystal, with the inside held, and then 45 whole films. It also relaxed 2 starts made from the forms that like films take at another thickness or strain, in a smaller cell or in a like compound, or from its own with Hf and Zr exchanged. With steps from PET-MAD, r²SCAN+rVV10 relaxed 3 structures, and this is the lowest that keeps the phase. The others ended +0.02 and +0.10 eV from it. No larger cell was searched, and no other phase unless this film or a like one fell into it. Every atom was free, with no symmetry. The other functionals' values are single points on that structure and on its crystal's. By our own marks, a film keeps its phase if at most a twentieth of its middle layers' bonds break, as few are new, and as vectors they lie within 0.35 Å of the crystal's on average. A bond that moves by over 1.2 Å counts as broken.", "known_errors": ["We have no measured energy for this sort of ending.", "The crystals' ionisation energies in HSE06, one-shot or self-consistent, against 9 from photoemission on oxides and GaN: 7% off on average (our mark is 10%), and 3 are too large in size; the changes between them are 71% off (mark 50%), and 24 of 27 go the right way. This missed our marks.", "A search with twice the effort, from another seed, found a lower form, by over 0.02 J/m², in 3 of 34 films with an ending or moved ions that keep their phase. The largest gain was 0.09 J/m², or 8% of their mean surface energy.", "The records give the forms so found, but a film with no such start may have missed as much.", "With hydrogen on the faces, the levels depend on which of several nearly tied arrangements is lowest. In 33 of our first 94 watered films with several forms, those within 0.1 eV of each other differed by over 0.5 eV in the vacuum's step, and by up to 1.9 eV, or 30% of an ionisation energy.", "In PBEsol, Quantum ESPRESSO's energies for each area differ from VASP's by 1.1% on average, in 82 of our bare films.", "On average over the 306 of our bare Hf0.5Zr0.5O2 films that had both, one-shot HSE06 differs from self-consistent HSE06 by 0.2% in the energy for each area, +0.05 eV (+0.6%) in the ionisation energy and +0.13 eV (+2.4%) in the gap."], "doubts": ["Some of these results are doubtful; see the notes after them."], "thickness_at_the_crystal's_density_nm": 0.59, "r²SCAN+rVV10_phase": "Of the 31 bonds that its middle has as cut, it has broken 0, and it has made 0 new. As vectors they lie 0.15 Å from the crystal's. The coordination there is 5.9. So it keeps its phase.", "energies": {"about": "The film's energy over that of its crystal and the gases, for the area of its two faces, so it's their mean. The cell takes up 1 H2O, as free molecules at 0 K.", "surface_energy_J_per_m2": {"r²SCAN+rVV10": 1.209, "r²SCAN": 1.007, "PBEsol": 0.963, "LDA": 1.135, "one-shot HSE06": 0.938, "HSE06": 0.934, "spread_as_percent_of_the_main_value": 23}, "the_compound's_usual_phase": "monoclinic (P2₁/c)", "the_film's_energy_over_that_phase's_crystal_and_the_gases_meV_per_cation": {"r²SCAN+rVV10": 895.2, "r²SCAN": 767.6, "PBEsol": 737.1, "LDA": 846.8, "one-shot HSE06": 730.2, "HSE06": 728.3}, "its_own_crystal's_part_of_that_meV_per_cation": {"r²SCAN+rVV10": 38.7, "r²SCAN": 54.6, "PBEsol": 55.2, "LDA": 43.3, "one-shot HSE06": 66.1, "HSE06": 66.5}, "energy_of_the_change_from_the_bare_film_eV": {"for": "each pair of charges", "r²SCAN+rVV10": -1.815, "r²SCAN": -1.661, "PBEsol": -1.551, "LDA": -1.925, "one-shot HSE06": -1.422, "HSE06": -1.423, "methods_agree_on_the_sign": "yes"}}, "r²SCAN+rVV10_stress": {"about": "The film's stress beyond its crystal's, as the mean of its two faces. It's positive where a face would shrink, and x is along the cell's first axis.", "surface_stress_N_per_m": {"xx": 5.08, "yy": 2.88, "xy": 0.14}}, "r²SCAN+rVV10_polarisation": {"the_crystal's_bound_charge_by_formal_charges": "0.87 e on each face of the cell (31 μC/cm²), positive on the bottom", "opposite_charge_of_the_moved_ions_e": 1, "cations'_mean_shift_against_the_anions_along_x_y_and_the_normal_A": {"in_the_crystal": [0.204, -0.127, -0.16], "in_the_film's_middle": [0.213, -0.108, -0.186]}, "about_that_shift": "The film's is only rough, and can be about 0.1 Å off. It's taken from the anions that are bonded to its middle cations, so it weighs them unevenly and takes in the next layers too."}, "levels_eV": {"the_top's_vacuum_over_the_bottom's": {"r²SCAN+rVV10": -0.39, "r²SCAN": -0.39, "PBEsol": -0.37, "LDA": -0.37, "HSE06": -0.42}, "about_the_edges": "Against the vacuum beside each face. The film's own edges are its last filled and first empty levels, wherever in the film they lie. The crystal's edges are those of the bulk, placed by the mean potential at the middle layers' cations, so they leave out surface states and confinement.", "the_film's_own_edges": {"r²SCAN+rVV10": {"top": {"ionisation_energy": 6.23, "electron_affinity": 2.12}, "bottom": {"ionisation_energy": 6.62, "electron_affinity": 2.51}, "gap": 4.11}, "one-shot HSE06": {"top": {"ionisation_energy": 6.99, "electron_affinity": 1.68}, "bottom": {"ionisation_energy": 7.38, "electron_affinity": 2.07}, "gap": 5.31}, "HSE06": {"top": {"ionisation_energy": 6.92, "electron_affinity": 1.72}, "bottom": {"ionisation_energy": 7.33, "electron_affinity": 2.14}, "gap": 5.19}}, "the_crystal's_edges": {"r²SCAN+rVV10": {"top": {"ionisation_energy": 6.57, "electron_affinity": 2.02}, "bottom": {"ionisation_energy": 6.97, "electron_affinity": 2.42}, "gap": 4.55}, "one-shot HSE06": {"top": {"ionisation_energy": 7.32, "electron_affinity": 1.55}, "bottom": {"ionisation_energy": 7.72, "electron_affinity": 1.94}, "gap": 5.78}, "HSE06": {"top": {"ionisation_energy": 7.28, "electron_affinity": 1.6}, "bottom": {"ionisation_energy": 7.7, "electron_affinity": 2.01}, "gap": 5.69}}, "change_in_the_crystal's_ionisation_energy_from_the_bare_film_as_the_faces'_mean": {"r²SCAN+rVV10": -0.47, "one-shot HSE06": -0.47, "HSE06": -0.47, "methods_agree_on_the_sign": "yes"}}, "r²SCAN+rVV10_structure": {"about": "Coordinations are Hoppe's effective ones, with their weighted bond lengths. An anion's charge is Bader's, with its hydrogens'. A face's anions are those down to 1.2 Å under its outer layer of cations.", "space_group_within_0.05_A": "P1", "its_cut_leaves_two_like_faces": false, "the_crystal": {"coordination": 6.8, "bond_A": 2.139, "bader_charge_e": 2.67, "anions": ["4 O on 3 cations at 2.11 Å, -1.33 e", "4 O on 4 cations at 2.18 Å, -1.35 e"]}, "layers_of_cations_from_the_top": {"coordination": [5.8, 6.0], "bond_A": [2.118, 2.138], "bader_charge_e": [2.64, 2.65]}, "spacings_between_them_A": [2.956], "their_changes_from_the_crystal's_percent": [0.3], "each_face's_anions_and_any_foreign_ones_inside": {"top": ["1 O on 2 cations at 2.00 Å, -1.27 e", "4 O on 3 cations at 2.15 Å, -1.34 e", "2 O on 4 cations at 2.18 Å, -1.33 e", "1 OH on 2 cations at 2.20 Å, -0.71 e"], "bottom": ["1 O on 2 cations at 2.00 Å, -1.26 e", "4 O on 3 cations at 2.17 Å, -1.32 e", "2 O on 4 cations at 2.19 Å, -1.34 e", "1 OH on 2 cations at 2.30 Å, -0.68 e"]}, "cell_A": [[7.142, 0.0, 0.0], [3.541, 6.355, 0.0], [0.0, 0.0, 21.0]], "fractional_positions": {"H": "0.2614 0.3635 0.6678; 0.3953 0.8375 0.3322", "O": "0.2218 0.3140 0.6306; 0.7118 0.0220 0.6157; 0.2906 0.9105 0.6053; 0.7746 0.3857 0.6003; 0.1152 0.6934 0.5848; 0.6513 0.7343 0.5409; 0.1095 0.2292 0.5272; 0.4851 0.3204 0.5236; 0.9042 0.0039 0.4905; 0.3585 0.7152 0.4786; 0.9778 0.5870 0.4670; 0.4476 0.0425 0.4622; 0.7640 0.4019 0.4303; 0.3149 0.3966 0.3953; 0.7762 0.9030 0.3893; 0.0929 0.0445 0.3836; 0.4568 0.7179 0.3603", "Hf": "0.9615 0.0453 0.5794; 0.9652 0.5227 0.5655; 0.6430 0.7295 0.4351; 0.6253 0.2076 0.4345", "Zr": "0.4548 0.0640 0.5684; 0.4477 0.5967 0.5667; 0.1262 0.2648 0.4308; 0.1213 0.7720 0.4164"}}, "notes_on_the_results": {"doubts": ["Its polar shift is only rough, and can be off by up to 40% of the crystal's. It's taken from its middle cations' bonded anions alone, as the film is too thin or too rearranged for their whole cages."]}, "run_times": ["a crystal's r²SCAN+rVV10 relaxation in VASP, with steps from PET-MAD, 5 runs (12 to 24 atoms): 246 to 776 s each on 16 vCPUs (AMD EPYC, Intel Xeon).", "a search of the faces with the learned potential PET-MAD, 5 runs (24 to 27 atoms): 130 to 324 s each on 16 vCPUs (AMD EPYC, Intel Xeon).", "a film's r²SCAN+rVV10 relaxation in VASP, with steps from PET-MAD, 3 runs (27 atoms): 236 to 394 s each on 16 vCPUs (AMD EPYC, Intel Xeon).", "relaxations with the learned potential PET-MAD, 3 runs (24 to 27 atoms): 25 to 42 s each on 8 vCPUs (AMD EPYC, Intel Xeon).", "a film's single points in VASP, in r²SCAN+rVV10, r²SCAN, PBEsol and the LDA, with Bader's charges by critic2 (27 atoms): 287 s on 16 vCPUs (AMD EPYC).", "a film's one-shot HSE06 single point in VASP, after one in r²SCAN+rVV10, 2 runs (24 to 27 atoms): 212 to 413 s each on 16 vCPUs (AMD EPYC, Intel Xeon).", "a film's HSE06 single point in VASP, after one in r²SCAN+rVV10, 2 runs (24 to 27 atoms): 1,922 to 1,952 s each on 16 vCPUs (AMD EPYC).", "a crystal's single points in VASP, in r²SCAN+rVV10, r²SCAN, PBEsol and the LDA, with Bader's charges by critic2 (12 atoms): 248 s on 8 vCPUs (AMD EPYC).", "a crystal's one-shot HSE06 single point in VASP, after one in r²SCAN+rVV10, 3 runs (12 atoms): 174 to 248 s each on 8 vCPUs (AMD EPYC).", "a crystal's HSE06 single point in VASP, after one in r²SCAN+rVV10, 3 runs (12 atoms): 929 to 1,592 s each on 32 vCPUs (AMD EPYC).", "a crystal's single points in VASP, in r²SCAN+rVV10, r²SCAN, PBEsol and the LDA, with Bader's charges by critic2, 2 runs (12 atoms): 169 to 322 s each on 16 vCPUs (AMD EPYC).", "a film's r²SCAN+rVV10 relaxation in VASP, with steps from PET-MAD (24 atoms): 508 s on 8 vCPUs (AMD EPYC).", "a film's single points in VASP, in r²SCAN+rVV10, r²SCAN, PBEsol and the LDA, with Bader's charges by critic2 (24 atoms): 509 s on 8 vCPUs (AMD EPYC).", "a molecule's r²SCAN+rVV10 relaxation in VASP, and its single points in the other functionals (3 atoms): 457 s on 16 vCPUs (AMD EPYC)."]}